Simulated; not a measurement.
{"material": "amorphous Si₀.₉Al₀.₁N₁.₃ on 4H-SiC", "family": "amorphous insulators on GaN and silicon carbide", "design": {"channel": "4H-SiC", "host": "Si", "guest": "Al", "share": 0.1, "nitrogen": 1}, "what": "one periodic stack of amorphous Si₀.₉Al₀.₁N₁.₃ and 4H-SiC(0001), with two interfaces", "formula": "Al6C120H24N82Si171", "method": "Quenched from the melt with the learned potential PET-MAD, and partly relaxed in r²SCAN with the channel's inner planes held. The barriers use this stack's line-up, HSE06 edges for the channel, and dielectric-dependent PBE0 edges for the vibrating glass. The channel is two mirrored halves, whose backs are capped with hydrogen and face each other across a gap.", "check_against_measurements": {"summary": "Barriers for holes were compared with 18 photoemission values from three groups, mostly of simple oxides on GaN. A change of insulator within one group's values was 0.63 eV off, against 1.03 eV for predicting no change, but among the metal oxides alone it was hardly better than predicting no change. Barriers for electrons failed the same check (1.6 eV off, no better than no change), and oxynitrides, the interface's own dipole and the other properties are unchecked.", "properties": {"barrier for holes": {"bar": "missed, with an error in a change of 0.63 eV, where 0.5 was allowed and predicting no change gives 1.03", "least_change_taken_as_resolved": "0.65 eV"}}, "failed": {"barrier for electrons": "an error in a change of 1.63 eV, against a bar of 0.50 and 1.60 for predicting no change"}}, "known_limit": "Against 12 measured cases on GaN and SiC, ten of this method's conduction edges were within about 0.8 eV, as often high as low. MgO's was about 3 eV too low, and that of an oxide of Al and Ti 1.5 eV too high. So a change in the barrier for electrons between insulators was no better than predicting none.", "caveats": ["By our own rule, a cell is partly crystallised if its cations' strongest Bragg peak is over half a perfect crystal's. Glassy ones have 0.15 to 0.4 of it, and some lie between.", "The hybrid's gaps of these glasses can miss those of real films by about 2 eV either way. Silica's is 9.9 eV against a measured 8.9 (Afanas'ev and Stesmans, 2000), and MgO's barriers on GaN are 2.3 eV for holes and 0.1 for electrons, against a measured 1.2 and 2.8 (Supardan and colleagues, 2019)."], "quench_ps": 13.8, "partly_crystallised": false, "strongest_bragg_peak_of_the_cations": 0.199, "barriers_ev": {"electrons": 0.629, "holes": 0.975}, "r2scan_gap_at_one_k_point_ev": 1.945, "largest_force_left_ev_angstrom": 0.088, "structure_from_learned_potential": {"lattice_angstrom": [[9.228, 5.328, 0.0], [-9.228, 5.328, 0.0], [0.0, 0.0, 46.695]], "sites_fractional": [["Si", 0.0003, 0.5024, 0.5849], ["Si", 0.1648, 0.8298, 0.5881], ["Si", 0.9934, 0.9987, 0.5872], ["Si", 0.1632, 0.3341, 0.5836], ["Si", 0.337, 0.6653, 0.5858], ["Si", 0.3238, 0.1617, 0.5872], ["Si", 0.4962, 0.5004, 0.5872], ["Si", 0.6622, 0.8328, 0.5882], ["Si", 0.4964, 0.0037, 0.5891], ["Si", 0.6663, 0.3382, 0.5879], ["Si", 0.8308, 0.6708, 0.5875], ["Si", 0.8286, 0.1731, 0.5872], ["C", 0.1685, 0.667, 0.5734], ["C", 0.3296, 0.9978, 0.5739], ["C", 0.1603, 0.1646, 0.5727], ["C", 0.333, 0.4994, 0.5716], ["C", 0.4997, 0.8367, 0.5745], ["C", 0.4963, 0.3327, 0.575], ["C", 0.6637, 0.6683, 0.5734], ["C", 0.8275, 0.0013, 0.5746], ["C", 0.6615, 0.1695, 0.5736], ["C", 0.8329, 0.5045, 0.5735], ["C", 0.9987, 0.8336, 0.5743], ["C", 0.9957, 0.3347, 0.5721], ["Si", 0.1672, 0.667, 0.5328], ["Si", 0.3329, 0.9995, 0.5335], ["Si", 0.1655, 0.1657, 0.5327], ["Si", 0.334, 0.5, 0.5321], ["Si", 0.5005, 0.8344, 0.5335], ["Si", 0.4994, 0.333, 0.5336], ["Si", 0.6662, 0.6673, 0.5331], ["Si", 0.8318, 0.9999, 0.5335], ["Si", 0.6652, 0.1672, 0.5333], ["Si", 0.8331, 0.5008, 0.533], ["Si", 0.9999, 0.8334, 0.5334], ["Si", 0.9987, 0.3333, 0.5323], ["C", 0.1667, 0.5, 0.5196], ["C", 0.3333, 0.8333, 0.5196], ["C", 0.1667, 1.0, 0.5196], ["C", 0.3333, 0.3333, 0.5196], ["C", 0.5, 0.6667, 0.5196], ["C", 0.5, 0.1667, 0.5196], ["C", 0.6667, 0.5, 0.5196], ["C", 0.8333, 0.8333, 0.5196], ["C", 0.6667, 1.0, 0.5196], ["C", 0.8333, 0.3333, 0.5196], ["C", 0.0, 0.6667, 0.5196], ["C", 0.0, 0.1667, 0.5196], ["Si", 0.1667, 0.5, 0.479], ["Si", 0.3333, 0.8333, 0.479], ["Si", 0.1667, 1.0, 0.479], ["Si", 0.3333, 0.3333, 0.479], ["Si", 0.5, 0.6667, 0.479], ["Si", 0.5, 0.1667, 0.479], ["Si", 0.6667, 0.5, 0.479], ["Si", 0.8333, 0.8333, 0.479], ["Si", 0.6667, 1.0, 0.479], ["Si", 0.8333, 0.3333, 0.479], ["Si", 0.0, 0.6667, 0.479], ["Si", 0.0, 0.1667, 0.479], ["C", 0.1667, 0.6667, 0.4655], ["C", 0.3333, 0.0, 0.4655], ["C", 0.1667, 0.1667, 0.4655], ["C", 0.3333, 0.5, 0.4655], ["C", 0.5, 0.8333, 0.4655], ["C", 0.5, 0.3333, 0.4655], ["C", 0.6667, 0.6667, 0.4655], ["C", 0.8333, 0.0, 0.4655], ["C", 0.6667, 0.1667, 0.4655], ["C", 0.8333, 0.5, 0.4655], ["C", 0.0, 0.8333, 0.4655], ["C", 0.0, 0.3333, 0.4655], ["Si", 0.1667, 0.6667, 0.4251], ["Si", 0.3333, 0.0, 0.4251], ["Si", 0.1667, 0.1667, 0.4251], ["Si", 0.3333, 0.5, 0.4251], ["Si", 0.5, 0.8333, 0.4251], ["Si", 0.5, 0.3333, 0.4251], ["Si", 0.6667, 0.6667, 0.4251], ["Si", 0.8333, 0.0, 0.4251], ["Si", 0.6667, 0.1667, 0.4251], ["Si", 0.8333, 0.5, 0.4251], ["Si", 0.0, 0.8333, 0.4251], ["Si", 0.0, 0.3333, 0.4251], ["C", 1.0, 0.5, 0.4117], ["C", 0.1667, 0.8333, 0.4117], ["C", 0.0, 0.0, 0.4117], ["C", 0.1667, 0.3333, 0.4117], ["C", 0.3333, 0.6667, 0.4117], ["C", 0.3333, 0.1667, 0.4117], ["C", 0.5, 0.5, 0.4117], ["C", 0.6667, 0.8333, 0.4117], ["C", 0.5, 1.0, 0.4117], ["C", 0.6667, 0.3333, 0.4117], ["C", 0.8333, 0.6667, 0.4117], ["C", 0.8333, 0.1667, 0.4117], ["Si", 1.0, 0.5, 0.3712], ["Si", 0.1667, 0.8333, 0.3712], ["Si", 0.0, 0.0, 0.3712], ["Si", 0.1667, 0.3333, 0.3712], ["Si", 0.3333, 0.6667, 0.3712], ["Si", 0.3333, 0.1667, 0.3712], ["Si", 0.5, 0.5, 0.3712], ["Si", 0.6667, 0.8333, 0.3712], ["Si", 0.5, 1.0, 0.3712], ["Si", 0.6667, 0.3333, 0.3712], ["Si", 0.8333, 0.6667, 0.3712], ["Si", 0.8333, 0.1667, 0.3712], ["C", 0.1667, 0.6667, 0.3577], ["C", 0.3333, 0.0, 0.3577], ["C", 0.1667, 0.1667, 0.3577], ["C", 0.3333, 0.5, 0.3577], ["C", 0.5, 0.8333, 0.3577], ["C", 0.5, 0.3333, 0.3577], ["C", 0.6667, 0.6667, 0.3577], ["C", 0.8333, 0.0, 0.3577], ["C", 0.6667, 0.1667, 0.3577], ["C", 0.8333, 0.5, 0.3577], ["C", 0.0, 0.8333, 0.3577], ["C", 0.0, 0.3333, 0.3577], ["H", 0.1667, 0.6667, 0.3348], ["H", 0.3333, 0.0, 0.3348], ["H", 0.1667, 0.1667, 0.3348], ["H", 0.3333, 0.5, 0.3348], ["H", 0.5, 0.8333, 0.3348], ["H", 0.5, 0.3333, 0.3348], ["H", 0.6667, 0.6667, 0.3348], ["H", 0.8333, 0.0, 0.3348], ["H", 0.6667, 0.1667, 0.3348], ["H", 0.8333, 0.5, 0.3348], ["H", 0.0, 0.8333, 0.3348], ["H", 0.0, 0.3333, 0.3348], ["Si", 0.0079, 0.5085, 0.9976], ["Si", 0.1675, 0.8367, 0.9995], ["Si", 0.0072, 0.0068, 0.9987], ["Si", 0.1726, 0.3377, 0.0006], ["Si", 0.3408, 0.6689, 0.0008], ["Si", 0.3369, 0.1709, 0.0009], ["Si", 0.5056, 0.4987, 0.001], ["Si", 0.6654, 0.837, 0.9989], ["Si", 0.4981, 0.0022, 0.9997], ["Si", 0.6742, 0.3356, 0.0006], ["Si", 0.8338, 0.6738, 0.9971], ["Si", 0.8387, 0.1679, 0.9977], ["C", 0.1719, 0.671, 0.0131], ["C", 0.3331, 0.0021, 0.0136], ["C", 0.1697, 0.1706, 0.0143], ["C", 0.3393, 0.5015, 0.0146], ["C", 0.5024, 0.8377, 0.0136], ["C", 0.5058, 0.333, 0.0146], ["C", 0.6694, 0.6707, 0.0125], ["C", 0.8375, 0.0023, 0.0119], ["C", 0.6719, 0.1673, 0.0128], ["C", 0.8397, 0.5086, 0.0116], ["C", 0.9996, 0.8361, 0.0124], ["C", 0.0028, 0.3375, 0.0117], ["Si", 0.1673, 0.6674, 0.0535], ["Si", 0.3332, 0.0002, 0.0539], ["Si", 0.1669, 0.1672, 0.0542], ["Si", 0.3344, 0.5, 0.0543], ["Si", 0.5004, 0.8341, 0.0539], ["Si", 0.5007, 0.3328, 0.0544], ["Si", 0.6676, 0.6676, 0.0535], ["Si", 0.8342, 0.0006, 0.0531], ["Si", 0.6679, 0.1666, 0.0535], ["Si", 0.835, 0.5025, 0.0531], ["Si", 0.9991, 0.8333, 0.0533], ["Si", 0.0001, 0.3341, 0.0531], ["C", 0.1667, 0.5, 0.0673], ["C", 0.3333, 0.8333, 0.0673], ["C", 0.1667, 1.0, 0.0673], ["C", 0.3333, 0.3333, 0.0673], ["C", 0.5, 0.6667, 0.0673], ["C", 0.5, 0.1667, 0.0673], ["C", 0.6667, 0.5, 0.0673], ["C", 0.8333, 0.8333, 0.0673], ["C", 0.6667, 1.0, 0.0673], ["C", 0.8333, 0.3333, 0.0673], ["C", 0.0, 0.6667, 0.0673], ["C", 0.0, 0.1667, 0.0673], ["Si", 0.1667, 0.5, 0.1078], ["Si", 0.3333, 0.8333, 0.1078], ["Si", 0.1667, 1.0, 0.1078], ["Si", 0.3333, 0.3333, 0.1078], ["Si", 0.5, 0.6667, 0.1078], ["Si", 0.5, 0.1667, 0.1078], ["Si", 0.6667, 0.5, 0.1078], ["Si", 0.8333, 0.8333, 0.1078], ["Si", 0.6667, 1.0, 0.1078], ["Si", 0.8333, 0.3333, 0.1078], ["Si", 0.0, 0.6667, 0.1078], ["Si", 0.0, 0.1667, 0.1078], ["C", 0.1667, 0.6667, 0.1213], ["C", 0.3333, 0.0, 0.1213], ["C", 0.1667, 0.1667, 0.1213], ["C", 0.3333, 0.5, 0.1213], ["C", 0.5, 0.8333, 0.1213], ["C", 0.5, 0.3333, 0.1213], ["C", 0.6667, 0.6667, 0.1213], ["C", 0.8333, 0.0, 0.1213], ["C", 0.6667, 0.1667, 0.1213], ["C", 0.8333, 0.5, 0.1213], ["C", 0.0, 0.8333, 0.1213], ["C", 0.0, 0.3333, 0.1213], ["Si", 0.1667, 0.6667, 0.1618], ["Si", 0.3333, 0.0, 0.1618], ["Si", 0.1667, 0.1667, 0.1618], ["Si", 0.3333, 0.5, 0.1618], ["Si", 0.5, 0.8333, 0.1618], ["Si", 0.5, 0.3333, 0.1618], ["Si", 0.6667, 0.6667, 0.1618], ["Si", 0.8333, 0.0, 0.1618], ["Si", 0.6667, 0.1667, 0.1618], ["Si", 0.8333, 0.5, 0.1618], ["Si", 0.0, 0.8333, 0.1618], ["Si", 0.0, 0.3333, 0.1618], ["C", 1.0, 0.5, 0.1751], ["C", 0.1667, 0.8333, 0.1751], ["C", 0.0, 0.0, 0.1751], ["C", 0.1667, 0.3333, 0.1751], ["C", 0.3333, 0.6667, 0.1751], ["C", 0.3333, 0.1667, 0.1751], ["C", 0.5, 0.5, 0.1751], ["C", 0.6667, 0.8333, 0.1751], ["C", 0.5, 1.0, 0.1751], ["C", 0.6667, 0.3333, 0.1751], ["C", 0.8333, 0.6667, 0.1751], ["C", 0.8333, 0.1667, 0.1751], ["Si", 1.0, 0.5, 0.2157], ["Si", 0.1667, 0.8333, 0.2157], ["Si", 0.0, 0.0, 0.2157], ["Si", 0.1667, 0.3333, 0.2157], ["Si", 0.3333, 0.6667, 0.2157], ["Si", 0.3333, 0.1667, 0.2157], ["Si", 0.5, 0.5, 0.2157], ["Si", 0.6667, 0.8333, 0.2157], ["Si", 0.5, 1.0, 0.2157], ["Si", 0.6667, 0.3333, 0.2157], ["Si", 0.8333, 0.6667, 0.2157], ["Si", 0.8333, 0.1667, 0.2157], ["C", 0.1667, 0.6667, 0.2292], ["C", 0.3333, 0.0, 0.2292], ["C", 0.1667, 0.1667, 0.2292], ["C", 0.3333, 0.5, 0.2292], ["C", 0.5, 0.8333, 0.2292], ["C", 0.5, 0.3333, 0.2292], ["C", 0.6667, 0.6667, 0.2292], ["C", 0.8333, 0.0, 0.2292], ["C", 0.6667, 0.1667, 0.2292], ["C", 0.8333, 0.5, 0.2292], ["C", 0.0, 0.8333, 0.2292], ["C", 0.0, 0.3333, 0.2292], ["H", 0.1667, 0.6667, 0.2521], ["H", 0.3333, 0.0, 0.2521], ["H", 0.1667, 0.1667, 0.2521], ["H", 0.3333, 0.5, 0.2521], ["H", 0.5, 0.8333, 0.2521], ["H", 0.5, 0.3333, 0.2521], ["H", 0.6667, 0.6667, 0.2521], ["H", 0.8333, 0.0, 0.2521], ["H", 0.6667, 0.1667, 0.2521], ["H", 0.8333, 0.5, 0.2521], ["H", 0.0, 0.8333, 0.2521], ["H", 0.0, 0.3333, 0.2521], ["Si", 0.7756, 0.1955, 0.6946], ["Si", 0.8762, 0.6167, 0.8121], ["N", 0.0981, 0.3387, 0.8139], ["N", 0.6598, 0.8303, 0.6288], ["N", 0.5737, 0.7165, 0.7762], ["N", 0.5063, 0.5334, 0.8683], ["Si", 0.2904, 0.6477, 0.6937], ["Al", 0.204, 0.9592, 0.8221], ["N", 0.8801, 0.8602, 0.756], ["Si", 0.1403, 0.6232, 0.7543], ["N", 0.9904, 0.8087, 0.8097], ["N", 0.0362, 0.9391, 0.8726], ["N", 0.4048, 0.8277, 0.7044], ["N", 0.5919, 0.1003, 0.7087], ["N", 0.1933, 0.3572, 0.9633], ["N", 0.5735, 0.6729, 0.9203], ["N", 0.1786, 0.5906, 0.6641], ["N", 0.1802, 0.0915, 0.7618], ["N", 0.3162, 0.9603, 0.7908], ["N", 0.2841, 0.9217, 0.8548], ["N", 0.5409, 0.984, 0.758], ["N", 0.9654, 0.532, 0.8244], ["N", 0.4066, 0.8232, 0.9188], ["Al", 0.6692, 0.0174, 0.6411], ["Si", 0.6694, 0.1702, 0.9506], ["N", 0.8515, 0.3527, 0.6745], ["Si", 0.4286, 0.9911, 0.9282], ["N", 0.6204, 0.5862, 0.7304], ["Si", 0.7574, 0.1488, 0.853], ["Si", 0.9571, 0.5059, 0.6986], ["N", 0.1186, 0.7257, 0.9014], ["Si", 0.9779, 0.3954, 0.8071], ["N", 0.4846, 0.8581, 0.8153], ["N", 0.2094, 0.3741, 0.865], ["Si", 0.0091, 0.0423, 0.7489], ["N", 0.8414, 0.9383, 0.9176], ["N", 0.5923, 0.1385, 0.9174], ["Si", 0.9533, 0.766, 0.7714], ["N", 0.2725, 0.011, 0.9158], ["N", 0.5074, 0.0226, 0.9634], ["Si", 0.7385, 0.7808, 0.9376], ["Al", 0.3735, 0.2862, 0.7496], ["N", 0.2864, 0.131, 0.6231], ["Si", 0.1861, 0.2018, 0.6985], ["N", 0.8062, 0.2616, 0.8204], ["N", 0.6901, 0.3373, 0.9634], ["Si", 0.5382, 0.1396, 0.7428], ["Si", 0.1467, 0.167, 0.6355], ["N", 0.3422, 0.6345, 0.622], ["Si", 0.6641, 0.5115, 0.6385], ["N", 0.0154, 0.0707, 0.713], ["Si", 0.9579, 0.0309, 0.8893], ["Si", 0.4125, 0.8723, 0.7841], ["N", 0.3025, 0.0026, 0.6734], ["Si", 0.5194, 0.5094, 0.9041], ["N", 0.0243, 0.0235, 0.9613], ["Si", 0.1878, 0.0142, 0.9486], ["N", 0.8102, 0.6614, 0.9563], ["Si", 0.1743, 0.8989, 0.8855], ["N", 0.7228, 0.7825, 0.8319], ["Si", 0.565, 0.9285, 0.7242], ["N", 0.9682, 0.6415, 0.6734], ["Si", 0.489, 0.7496, 0.9413], ["N", 0.3508, 0.3349, 0.7124], ["Si", 0.6228, 0.5977, 0.8406], ["Si", 0.3874, 0.9841, 0.6998], ["N", 0.8135, 0.5913, 0.7762], ["N", 0.812, 0.1895, 0.6233], ["N", 0.0011, 0.1803, 0.7666], ["N", 0.0456, 0.1892, 0.911], ["Al", 0.6531, 0.2999, 0.8979], ["N", 0.6499, 0.8315, 0.9623], ["Si", 0.1925, 0.3561, 0.9018], ["Si", 0.6654, 0.4747, 0.9491], ["N", 0.8294, 0.1581, 0.9593], ["N", 0.1496, 0.2268, 0.6673], ["N", 0.3409, 0.6935, 0.8651], ["Si", 0.2359, 0.9625, 0.7594], ["Si", 0.2593, 0.6869, 0.8984], ["N", 0.8406, 0.821, 0.6774], ["Si", 0.178, 0.4878, 0.635], ["N", 0.3459, 0.6538, 0.9643], ["N", 0.0408, 0.5301, 0.9606], ["Si", 0.8363, 0.3474, 0.6379], ["N", 0.8165, 0.6788, 0.6251], ["Si", 0.4335, 0.883, 0.8508], ["N", 0.867, 0.2755, 0.7243], ["Si", 0.8412, 0.8414, 0.6401], ["Si", 0.9626, 0.3002, 0.752], ["Si", 0.8028, 0.4013, 0.8408], ["N", 0.0144, 0.453, 0.7709], ["N", 0.3143, 0.3867, 0.7746], ["N", 0.6982, 0.8848, 0.7229], ["Si", 0.3584, 0.5461, 0.8545], ["N", 0.6965, 0.3768, 0.6252], ["Si", 0.6896, 0.7585, 0.7475], ["Si", 0.3227, 0.9964, 0.6386], ["N", 0.3212, 0.1753, 0.9637], ["Al", 0.0518, 0.6894, 0.9404], ["N", 0.4477, 0.5851, 0.8204], ["N", 0.9837, 0.9992, 0.6247], ["N", 0.7762, 0.3102, 0.8713], ["Al", 0.9333, 0.9218, 0.836], ["N", 0.3506, 0.3705, 0.9153], ["N", 0.175, 0.8218, 0.6255], ["N", 0.5146, 0.5146, 0.6247], ["Si", 0.8371, 0.9611, 0.696], ["N", 0.1582, 0.8519, 0.963], ["N", 0.4881, 0.0066, 0.6263], ["Si", 0.9348, 0.0931, 0.9405], ["N", 0.7289, 0.5209, 0.8351], ["N", 0.7711, 0.0519, 0.6764], ["N", 0.6419, 0.4534, 0.9125], ["Si", 0.3899, 0.5704, 0.7827], ["Si", 0.3421, 0.3386, 0.9513], ["N", 0.356, 0.0448, 0.732], ["N", 0.0128, 0.4997, 0.6233], ["N", 0.1034, 0.7754, 0.755], ["Si", 0.0917, 0.235, 0.8425], ["Si", 0.1865, 0.5107, 0.9507], ["N", 0.5999, 0.0086, 0.8607], ["N", 0.2004, 0.5157, 0.914], ["Si", 0.8216, 0.6455, 0.6885], ["N", 0.1355, 0.5719, 0.7177], ["N", 0.5103, 0.4676, 0.9646], ["N", 0.16, 0.3295, 0.6201], ["Si", 0.584, 0.7738, 0.812], ["N", 0.8388, 0.5473, 0.7182], ["N", 0.3053, 0.6788, 0.7721], ["N", 0.5726, 0.3116, 0.7509], ["Si", 0.7109, 0.493, 0.7456], ["Si", 0.1535, 0.2428, 0.7905], ["N", 0.9152, 0.1019, 0.8568], ["N", 0.1342, 0.1211, 0.8206], ["Si", 0.5029, 0.5049, 0.6986], ["Si", 0.4846, 0.6443, 0.6418], ["N", 0.646, 0.5237, 0.6749], ["Si", 0.0853, 0.6681, 0.6467], ["N", 0.4303, 0.6008, 0.6796]]}, "structure_after_r2scan": {"lattice_angstrom": [[9.228, 5.328, 0.0], [-9.228, 5.328, 0.0], [0.0, 0.0, 46.695]], "sites_fractional": [["Si", 0.0004, 0.4992, 0.5851], ["Si", 0.1642, 0.826, 0.5885], ["Si", 0.9934, 0.9956, 0.5874], ["Si", 0.1636, 0.3308, 0.584], ["Si", 0.3369, 0.6622, 0.5861], ["Si", 0.3243, 0.1583, 0.5875], ["Si", 0.4963, 0.4973, 0.5872], ["Si", 0.6622, 0.8294, 0.5881], ["Si", 0.4965, 0.0007, 0.589], ["Si", 0.6663, 0.3353, 0.5877], ["Si", 0.8307, 0.6674, 0.5876], ["Si", 0.8287, 0.1698, 0.5872], ["C", 0.1683, 0.6642, 0.5735], ["C", 0.3295, 0.9947, 0.574], ["C", 0.1609, 0.1618, 0.5729], ["C", 0.3328, 0.4966, 0.5718], ["C", 0.4997, 0.8339, 0.5746], ["C", 0.496, 0.3296, 0.575], ["C", 0.6638, 0.6654, 0.5735], ["C", 0.8279, 0.9985, 0.5747], ["C", 0.6618, 0.1667, 0.5735], ["C", 0.8333, 0.5018, 0.5736], ["C", 0.9988, 0.831, 0.5744], ["C", 0.9962, 0.3319, 0.5722], ["Si", 0.1672, 0.6665, 0.5329], ["Si", 0.3329, 0.9989, 0.5335], ["Si", 0.1655, 0.1653, 0.5327], ["Si", 0.3338, 0.4995, 0.5322], ["Si", 0.5004, 0.8338, 0.5334], ["Si", 0.4992, 0.3323, 0.5336], ["Si", 0.6661, 0.6669, 0.5331], ["Si", 0.8317, 0.9994, 0.5335], ["Si", 0.6651, 0.1667, 0.5333], ["Si", 0.8334, 0.5006, 0.533], ["Si", 1.0, 0.8328, 0.5335], ["Si", 0.9987, 0.3328, 0.5324], ["C", 0.1667, 0.5, 0.5196], ["C", 0.3333, 0.8333, 0.5196], ["C", 0.1667, 1.0, 0.5196], ["C", 0.3333, 0.3333, 0.5196], ["C", 0.5, 0.6667, 0.5196], ["C", 0.5, 0.1667, 0.5196], ["C", 0.6667, 0.5, 0.5196], ["C", 0.8333, 0.8333, 0.5196], ["C", 0.6667, 1.0, 0.5196], ["C", 0.8333, 0.3333, 0.5196], ["C", 0.0, 0.6667, 0.5196], ["C", 0.0, 0.1667, 0.5196], ["Si", 0.1667, 0.5, 0.479], ["Si", 0.3333, 0.8333, 0.479], ["Si", 0.1667, 1.0, 0.479], ["Si", 0.3333, 0.3333, 0.479], ["Si", 0.5, 0.6667, 0.479], ["Si", 0.5, 0.1667, 0.479], ["Si", 0.6667, 0.5, 0.479], ["Si", 0.8333, 0.8333, 0.479], ["Si", 0.6667, 1.0, 0.479], ["Si", 0.8333, 0.3333, 0.479], ["Si", 0.0, 0.6667, 0.479], ["Si", 0.0, 0.1667, 0.479], ["C", 0.1667, 0.6667, 0.4655], ["C", 0.3333, 0.0, 0.4655], ["C", 0.1667, 0.1667, 0.4655], ["C", 0.3333, 0.5, 0.4655], ["C", 0.5, 0.8333, 0.4655], ["C", 0.5, 0.3333, 0.4655], ["C", 0.6667, 0.6667, 0.4655], ["C", 0.8333, 0.0, 0.4655], ["C", 0.6667, 0.1667, 0.4655], ["C", 0.8333, 0.5, 0.4655], ["C", 0.0, 0.8333, 0.4655], ["C", 0.0, 0.3333, 0.4655], ["Si", 0.1667, 0.6667, 0.4251], ["Si", 0.3333, 0.0, 0.4251], ["Si", 0.1667, 0.1667, 0.4251], ["Si", 0.3333, 0.5, 0.4251], ["Si", 0.5, 0.8333, 0.4251], ["Si", 0.5, 0.3333, 0.4251], ["Si", 0.6667, 0.6667, 0.4251], ["Si", 0.8333, 0.0, 0.4251], ["Si", 0.6667, 0.1667, 0.4251], ["Si", 0.8333, 0.5, 0.4251], ["Si", 0.0, 0.8333, 0.4251], ["Si", 0.0, 0.3333, 0.4251], ["C", 1.0, 0.5, 0.4117], ["C", 0.1667, 0.8333, 0.4117], ["C", 0.0, 0.0, 0.4117], ["C", 0.1667, 0.3333, 0.4117], ["C", 0.3333, 0.6667, 0.4117], ["C", 0.3333, 0.1667, 0.4117], ["C", 0.5, 0.5, 0.4117], ["C", 0.6667, 0.8333, 0.4117], ["C", 0.5, 1.0, 0.4117], ["C", 0.6667, 0.3333, 0.4117], ["C", 0.8333, 0.6667, 0.4117], ["C", 0.8333, 0.1667, 0.4117], ["Si", 1.0, 0.5, 0.3712], ["Si", 0.1667, 0.8333, 0.3712], ["Si", 0.0, 0.0, 0.3712], ["Si", 0.1667, 0.3333, 0.3712], ["Si", 0.3333, 0.6667, 0.3712], ["Si", 0.3333, 0.1667, 0.3712], ["Si", 0.5, 0.5, 0.3712], ["Si", 0.6667, 0.8333, 0.3712], ["Si", 0.5, 1.0, 0.3712], ["Si", 0.6667, 0.3333, 0.3712], ["Si", 0.8333, 0.6667, 0.3712], ["Si", 0.8333, 0.1667, 0.3712], ["C", 0.1667, 0.6667, 0.3577], ["C", 0.3333, 0.0, 0.3577], ["C", 0.1667, 0.1667, 0.3577], ["C", 0.3333, 0.5, 0.3577], ["C", 0.5, 0.8333, 0.3577], ["C", 0.5, 0.3333, 0.3577], ["C", 0.6667, 0.6667, 0.3577], ["C", 0.8333, 0.0, 0.3577], ["C", 0.6667, 0.1667, 0.3577], ["C", 0.8333, 0.5, 0.3577], ["C", 0.0, 0.8333, 0.3577], ["C", 0.0, 0.3333, 0.3577], ["H", 0.1667, 0.6667, 0.3348], ["H", 0.3333, 0.0, 0.3348], ["H", 0.1667, 0.1667, 0.3348], ["H", 0.3333, 0.5, 0.3348], ["H", 0.5, 0.8333, 0.3348], ["H", 0.5, 0.3333, 0.3348], ["H", 0.6667, 0.6667, 0.3348], ["H", 0.8333, 0.0, 0.3348], ["H", 0.6667, 0.1667, 0.3348], ["H", 0.8333, 0.5, 0.3348], ["H", 0.0, 0.8333, 0.3348], ["H", 0.0, 0.3333, 0.3348], ["Si", 0.0064, 0.5063, 0.9979], ["Si", 0.1656, 0.8346, 0.9999], ["Si", 0.0052, 0.0046, 0.9992], ["Si", 0.1709, 0.3358, 0.001], ["Si", 0.3396, 0.6672, 0.001], ["Si", 0.3348, 0.1685, 0.0012], ["Si", 0.5036, 0.4965, 0.0012], ["Si", 0.6636, 0.8347, 0.9992], ["Si", 0.4962, 0.9997, 1.0], ["Si", 0.6723, 0.3331, 0.0008], ["Si", 0.8314, 0.671, 0.9975], ["Si", 0.8368, 0.1655, 0.998], ["C", 0.1706, 0.6693, 0.0132], ["C", 0.3317, 0.0002, 0.0138], ["C", 0.1682, 0.1689, 0.0145], ["C", 0.3377, 0.5, 0.0147], ["C", 0.5011, 0.836, 0.0137], ["C", 0.5043, 0.3312, 0.0147], ["C", 0.6676, 0.6688, 0.0128], ["C", 0.8356, 0.0002, 0.0121], ["C", 0.67, 0.1652, 0.0129], ["C", 0.8379, 0.5062, 0.0118], ["C", 0.998, 0.8341, 0.0126], ["C", 0.001, 0.3354, 0.0119], ["Si", 0.1672, 0.6672, 0.0536], ["Si", 0.3329, 0.9998, 0.054], ["Si", 0.1666, 0.167, 0.0542], ["Si", 0.3343, 0.4998, 0.0544], ["Si", 0.5, 0.8337, 0.0539], ["Si", 0.5004, 0.3323, 0.0544], ["Si", 0.6672, 0.6671, 0.0536], ["Si", 0.8339, 0.0001, 0.0533], ["Si", 0.6675, 0.1662, 0.0536], ["Si", 0.8348, 0.5022, 0.0532], ["Si", 0.9986, 0.8329, 0.0534], ["Si", 0.9998, 0.3336, 0.0532], ["C", 0.1667, 0.5, 0.0673], ["C", 0.3333, 0.8333, 0.0673], ["C", 0.1667, 1.0, 0.0673], ["C", 0.3333, 0.3333, 0.0673], ["C", 0.5, 0.6667, 0.0673], ["C", 0.5, 0.1667, 0.0673], ["C", 0.6667, 0.5, 0.0673], ["C", 0.8333, 0.8333, 0.0673], ["C", 0.6667, 1.0, 0.0673], ["C", 0.8333, 0.3333, 0.0673], ["C", 0.0, 0.6667, 0.0673], ["C", 0.0, 0.1667, 0.0673], ["Si", 0.1667, 0.5, 0.1078], ["Si", 0.3333, 0.8333, 0.1078], ["Si", 0.1667, 1.0, 0.1078], ["Si", 0.3333, 0.3333, 0.1078], ["Si", 0.5, 0.6667, 0.1078], ["Si", 0.5, 0.1667, 0.1078], ["Si", 0.6667, 0.5, 0.1078], ["Si", 0.8333, 0.8333, 0.1078], ["Si", 0.6667, 1.0, 0.1078], ["Si", 0.8333, 0.3333, 0.1078], ["Si", 0.0, 0.6667, 0.1078], ["Si", 0.0, 0.1667, 0.1078], ["C", 0.1667, 0.6667, 0.1213], ["C", 0.3333, 0.0, 0.1213], ["C", 0.1667, 0.1667, 0.1213], ["C", 0.3333, 0.5, 0.1213], ["C", 0.5, 0.8333, 0.1213], ["C", 0.5, 0.3333, 0.1213], ["C", 0.6667, 0.6667, 0.1213], ["C", 0.8333, 0.0, 0.1213], ["C", 0.6667, 0.1667, 0.1213], ["C", 0.8333, 0.5, 0.1213], ["C", 0.0, 0.8333, 0.1213], ["C", 0.0, 0.3333, 0.1213], ["Si", 0.1667, 0.6667, 0.1618], ["Si", 0.3333, 0.0, 0.1618], ["Si", 0.1667, 0.1667, 0.1618], ["Si", 0.3333, 0.5, 0.1618], ["Si", 0.5, 0.8333, 0.1618], ["Si", 0.5, 0.3333, 0.1618], ["Si", 0.6667, 0.6667, 0.1618], ["Si", 0.8333, 0.0, 0.1618], ["Si", 0.6667, 0.1667, 0.1618], ["Si", 0.8333, 0.5, 0.1618], ["Si", 0.0, 0.8333, 0.1618], ["Si", 0.0, 0.3333, 0.1618], ["C", 1.0, 0.5, 0.1751], ["C", 0.1667, 0.8333, 0.1751], ["C", 0.0, 0.0, 0.1751], ["C", 0.1667, 0.3333, 0.1751], ["C", 0.3333, 0.6667, 0.1751], ["C", 0.3333, 0.1667, 0.1751], ["C", 0.5, 0.5, 0.1751], ["C", 0.6667, 0.8333, 0.1751], ["C", 0.5, 1.0, 0.1751], ["C", 0.6667, 0.3333, 0.1751], ["C", 0.8333, 0.6667, 0.1751], ["C", 0.8333, 0.1667, 0.1751], ["Si", 1.0, 0.5, 0.2157], ["Si", 0.1667, 0.8333, 0.2157], ["Si", 0.0, 0.0, 0.2157], ["Si", 0.1667, 0.3333, 0.2157], ["Si", 0.3333, 0.6667, 0.2157], ["Si", 0.3333, 0.1667, 0.2157], ["Si", 0.5, 0.5, 0.2157], ["Si", 0.6667, 0.8333, 0.2157], ["Si", 0.5, 1.0, 0.2157], ["Si", 0.6667, 0.3333, 0.2157], ["Si", 0.8333, 0.6667, 0.2157], ["Si", 0.8333, 0.1667, 0.2157], ["C", 0.1667, 0.6667, 0.2292], ["C", 0.3333, 0.0, 0.2292], ["C", 0.1667, 0.1667, 0.2292], ["C", 0.3333, 0.5, 0.2292], ["C", 0.5, 0.8333, 0.2292], ["C", 0.5, 0.3333, 0.2292], ["C", 0.6667, 0.6667, 0.2292], ["C", 0.8333, 0.0, 0.2292], ["C", 0.6667, 0.1667, 0.2292], ["C", 0.8333, 0.5, 0.2292], ["C", 0.0, 0.8333, 0.2292], ["C", 0.0, 0.3333, 0.2292], ["H", 0.1667, 0.6667, 0.2521], ["H", 0.3333, 0.0, 0.2521], ["H", 0.1667, 0.1667, 0.2521], ["H", 0.3333, 0.5, 0.2521], ["H", 0.5, 0.8333, 0.2521], ["H", 0.5, 0.3333, 0.2521], ["H", 0.6667, 0.6667, 0.2521], ["H", 0.8333, 0.0, 0.2521], ["H", 0.6667, 0.1667, 0.2521], ["H", 0.8333, 0.5, 0.2521], ["H", 0.0, 0.8333, 0.2521], ["H", 0.0, 0.3333, 0.2521], ["Si", 0.7753, 0.1894, 0.6945], ["Si", 0.8742, 0.6103, 0.8127], ["N", 0.0947, 0.3307, 0.8142], ["N", 0.66, 0.825, 0.6291], ["N", 0.5727, 0.7092, 0.7766], ["N", 0.5031, 0.5275, 0.8685], ["Si", 0.2899, 0.6405, 0.6941], ["Al", 0.2015, 0.9521, 0.8223], ["N", 0.8793, 0.8534, 0.7565], ["Si", 0.1411, 0.6183, 0.7546], ["N", 0.989, 0.8014, 0.8101], ["N", 0.0331, 0.9341, 0.873], ["N", 0.4056, 0.8204, 0.7053], ["N", 0.5949, 0.0941, 0.7099], ["N", 0.1927, 0.3553, 0.9637], ["N", 0.5697, 0.6673, 0.9208], ["N", 0.1798, 0.584, 0.6644], ["N", 0.1782, 0.0846, 0.7618], ["N", 0.3146, 0.9543, 0.791], ["N", 0.282, 0.9167, 0.8551], ["N", 0.5415, 0.9781, 0.7589], ["N", 0.9629, 0.5247, 0.8248], ["N", 0.402, 0.8184, 0.919], ["Al", 0.6689, 0.0118, 0.6412], ["Si", 0.6661, 0.1662, 0.9508], ["N", 0.846, 0.3442, 0.6741], ["Si", 0.4256, 0.9872, 0.9285], ["N", 0.6172, 0.578, 0.7311], ["Si", 0.7549, 0.1412, 0.8535], ["Si", 0.9502, 0.4883, 0.7003], ["N", 0.1154, 0.7211, 0.9016], ["Si", 0.9753, 0.3883, 0.8074], ["N", 0.4843, 0.8532, 0.816], ["N", 0.2059, 0.3677, 0.8652], ["Si", 0.0068, 0.0352, 0.7491], ["N", 0.8401, 0.9316, 0.918], ["N", 0.588, 0.1358, 0.9178], ["Si", 0.9525, 0.7588, 0.7717], ["N", 0.2678, 0.0056, 0.9161], ["N", 0.5044, 0.019, 0.9636], ["Si", 0.7346, 0.774, 0.9381], ["Al", 0.3735, 0.2816, 0.7501], ["N", 0.2853, 0.1232, 0.6234], ["Si", 0.1843, 0.1973, 0.6991], ["N", 0.8046, 0.2545, 0.821], ["N", 0.6878, 0.334, 0.9636], ["Si", 0.5359, 0.1311, 0.7437], ["Si", 0.1474, 0.1609, 0.6357], ["N", 0.3434, 0.6303, 0.6223], ["Si", 0.6642, 0.5068, 0.6386], ["N", 0.0132, 0.065, 0.7132], ["Si", 0.9544, 0.0254, 0.8897], ["Si", 0.4117, 0.8663, 0.7848], ["N", 0.3054, 0.9944, 0.6736], ["Si", 0.5163, 0.5042, 0.9043], ["N", 0.0217, 0.0199, 0.9616], ["Si", 0.1841, 0.0103, 0.9489], ["N", 0.8049, 0.6575, 0.9568], ["Si", 0.1715, 0.8942, 0.8857], ["N", 0.721, 0.7758, 0.8323], ["Si", 0.5656, 0.9211, 0.7251], ["N", 0.9686, 0.6316, 0.6746], ["Si", 0.4864, 0.7465, 0.9413], ["N", 0.3502, 0.3285, 0.7128], ["Si", 0.6206, 0.5909, 0.841], ["Si", 0.3881, 0.976, 0.7003], ["N", 0.8122, 0.5841, 0.7767], ["N", 0.8118, 0.1843, 0.6234], ["N", 0.9982, 0.1744, 0.7663], ["N", 0.0419, 0.1835, 0.9113], ["Al", 0.6536, 0.2976, 0.8984], ["N", 0.6468, 0.8268, 0.9625], ["Si", 0.1889, 0.3508, 0.902], ["Si", 0.6624, 0.4709, 0.9493], ["N", 0.8256, 0.1527, 0.9595], ["N", 0.1515, 0.219, 0.6675], ["N", 0.3379, 0.6878, 0.8654], ["Si", 0.2345, 0.9558, 0.7595], ["Si", 0.2557, 0.6815, 0.8984], ["N", 0.8406, 0.814, 0.6776], ["Si", 0.1794, 0.483, 0.6353], ["N", 0.3439, 0.6511, 0.9644], ["N", 0.0394, 0.5269, 0.9609], ["Si", 0.8354, 0.3422, 0.6378], ["N", 0.8162, 0.674, 0.6253], ["Si", 0.4329, 0.8782, 0.8514], ["N", 0.8787, 0.2873, 0.7226], ["Si", 0.8406, 0.836, 0.6403], ["Si", 0.9643, 0.2978, 0.7517], ["Si", 0.8011, 0.394, 0.8412], ["N", 0.0149, 0.4479, 0.7712], ["N", 0.3131, 0.3797, 0.7752], ["N", 0.6992, 0.8783, 0.7235], ["Si", 0.3548, 0.5402, 0.8548], ["N", 0.6968, 0.3728, 0.6251], ["Si", 0.689, 0.7506, 0.748], ["Si", 0.3229, 0.989, 0.6388], ["N", 0.3174, 0.1712, 0.964], ["Al", 0.0524, 0.6863, 0.9407], ["N", 0.4445, 0.5788, 0.8207], ["N", 0.9831, 0.9941, 0.6251], ["N", 0.7756, 0.304, 0.8719], ["Al", 0.9302, 0.9153, 0.8363], ["N", 0.3472, 0.3656, 0.9155], ["N", 0.175, 0.8148, 0.626], ["N", 0.5152, 0.5105, 0.6248], ["Si", 0.8367, 0.9538, 0.6963], ["N", 0.155, 0.8487, 0.9633], ["N", 0.489, 0.0021, 0.6264], ["Si", 0.9311, 0.0873, 0.9408], ["N", 0.7265, 0.5135, 0.8355], ["N", 0.7703, 0.045, 0.6768], ["N", 0.6394, 0.4494, 0.9128], ["Si", 0.3882, 0.5639, 0.7832], ["Si", 0.3395, 0.3345, 0.9515], ["N", 0.3555, 0.0365, 0.7323], ["N", 0.0129, 0.4943, 0.6237], ["N", 0.1026, 0.7688, 0.7553], ["Si", 0.0886, 0.2276, 0.8427], ["Si", 0.185, 0.5073, 0.9509], ["N", 0.5986, 0.0016, 0.8619], ["N", 0.1975, 0.5108, 0.9141], ["Si", 0.8229, 0.6378, 0.6887], ["N", 0.1371, 0.5664, 0.7183], ["N", 0.5075, 0.4629, 0.9649], ["N", 0.1613, 0.3249, 0.6206], ["Si", 0.5813, 0.7669, 0.8125], ["N", 0.835, 0.5382, 0.7186], ["N", 0.3048, 0.6734, 0.7727], ["N", 0.5699, 0.3035, 0.7519], ["Si", 0.7084, 0.4857, 0.7461], ["Si", 0.1505, 0.2357, 0.7908], ["N", 0.9127, 0.0964, 0.8572], ["N", 0.13, 0.1132, 0.8206], ["Si", 0.5032, 0.4982, 0.6987], ["Si", 0.4858, 0.6401, 0.6418], ["N", 0.6462, 0.5181, 0.6751], ["Si", 0.0848, 0.6607, 0.6475], ["N", 0.4307, 0.5943, 0.6797]]}, "definitions": "The barrier for holes is the channel's valence edge less the insulator's, and that for electrons is the insulator's conduction edge less the channel's. By our own rule, the glass's valence edge passes over one filled level for every 20 anions, which in oxides usually puts it 0.2 to 0.7 eV under the highest, and with nitrogen can put it further. Its conduction edge passes over up to as many empty levels that are spread over fewer than ten atoms.", "run_times": ["r²SCAN and HSE06 on the channel's crystal (8 atoms): 8 s on 16 vCPUs (Intel Xeon).", "melt, quench and vibrations of the glass with PET-MAD, 6 runs (131 atoms): 1,105 to 1,220 s each on 4 vCPUs (Intel Xeon).", "r²SCAN relaxation of the glass in the DFT code, 6 runs (131 atoms): 86 to 969 s each on 16 vCPUs (AMD EPYC, Intel Xeon).", "levels of the glass in the DFT code, once with HSE06 and twice with dielectric-dependent PBE0, 6 runs (131 atoms): 149 to 343 s each on 16 vCPUs (AMD EPYC, Intel Xeon).", "melt and quench of the insulator on the channel with PET-MAD, 10 runs (307 atoms): 644 to 2,231 s each on 16 vCPUs (AMD EPYC, Intel Xeon).", "r²SCAN relaxation of the stack in the DFT code, 10 runs (403 atoms): 124 to 511 s each on 16 vCPUs (AMD EPYC, Intel Xeon)."]}